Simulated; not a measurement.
{"formula": "K6MnS4", "space_group": "P6_3mc", "property": "magnetic ground state among collinear orders", "method": {"name": "r²SCAN+rVV10", "program": "dft", "known_error": "On insulators without a U in our tests, it told rightly whether a magnet has a net moment or is an antiferromagnet in 124 of 135, missed measured ordered moments by 0.4 μB on average, and gave an order to 9 of 22 that really have none. Its competing phases and elements may have used one too. Put on one zero, their energies agreed within 0.13 meV per atom in nine of ten, but about one magnetic run in fifty ended in another state."}, "notes": ["The moments are spins alone, and a site's is that within a sphere whose radius is about 0.4 of its atom's shortest bond.", "A label such as S1 counts that element's sites, in the structure's order.", "Without a U, the gap in r²SCAN+rVV10 of a compound with moments on an open d shell can be several times too narrow."], "caution": "Some of these results are doubtful; see the notes after them.", "values": {"magnetic_order": "antiferromagnetic", "kind_of_order_is_decided_in_this_method": true, "net_moment_μB_per_formula_unit": 0.0, "site_moments_μB": {"Mn": [4.19, -4.19], "S1": [0.03, -0.03]}, "list_of_orders": [{"order": "the ground state's order (spins opposed in all of the Mn–Mn pairs at 6.82 Å)", "energy_meV_per_magnetic_atom": -1.6}, {"order": "spins opposed in 2/3 of the Mn–Mn pairs at 6.82 Å", "energy_meV_per_magnetic_atom": -1.5}, {"order": "spins opposed in half of the Mn–Mn pairs at 6.82 Å", "energy_meV_per_magnetic_atom": -1.3}, {"order": "spins opposed in 1/3 of the Mn–Mn pairs at 6.82 Å", "energy_meV_per_magnetic_atom": -1.0}, {"order": "parallel spins", "energy_meV_per_magnetic_atom": 0}]}, "structure": {"cell": {"a": 9.815, "c": 7.583}, "sites": [["K", "6c", 0.1467, 0.8533, 0], ["K", "6c", 0.4717, 0.5283, 0.3199], ["Mn", "2b", "1/3", "2/3", 0.704], ["S", "2b", "1/3", "2/3", 0.0272], ["S", "6c", 0.196, 0.804, 0.6048]], "relaxed_in": "r²SCAN+rVV10", "starting_structure": "a measured one from the Crystallography Open Database"}, "ground_state": {"method": "r²SCAN+rVV10", "program": "dft", "energy_above_hull_meV_per_atom": 0}, "notes_on_the_results": {"notes": ["By their coarse meshes of k-points, the list's energies can be several meV off.", "Spins are opposed in all of the Mn–Mn pairs at 6.82 Å and in none at 7.58 Å. The spins form alternating (001) layers, 3.8 Å apart. With its spins parallel, the net moment is 5.00 μB per formula unit, which counts the spin outside the spheres too.", "This is the lowest state found from five collinear starts. The list's distances and energies, per Mn, are from rougher runs with fewer k-points, on the structure relaxed from parallel spins. With the full k-points, and relaxed only where that promised a gain, this state lies 1.6 meV per Mn below parallel spins. Relaxing this order promised next to no gain, so its structure is the one to which the parallel start relaxed."]}}